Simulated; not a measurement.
{"formula": "CaLu2O4", "space_group": "Pnma", "property": "refractive index and optical absorption", "method": {"name": "r²SCAN by independent particles, moved to HSE06's gap, without excitons, local fields, phonons or spin–orbit coupling", "program": "dft", "known_error": "In our tests on 54 crystals with direct gaps over 1.2 eV, it missed the refractive index measured below the gap by 3% on average, while Abbe numbers were about a quarter too high, and absorption near the edge was often only half the measured."}, "notes": ["r²SCAN puts lutetium's filled 4f level too high, so it may form the valence top here or mix into it, where a real crystal's doesn't.", "The remaining notes are on the crystal's structure and ground state.", "The gap in r²SCAN is typically 20 to 30% too narrow, by our tests."], "values": {"refractive_index_at_long_wavelengths": 1.94, "electronic_permittivity": 3.77, "refractive_index_at_589_nm": 1.97, "refractive_index_at_589_nm_by_polarisation": {"along a": 1.95, "along b": 1.99, "along c": 1.97}, "birefringence_at_long_wavelengths": 0.04, "birefringence_at_589_nm": 0.042, "abbe_number": 47, "onset_of_direct_absorption_at_1_per_μm_eV": 5.93, "onset_above_band_gap_eV": 0.58, "onset_of_direct_absorption_at_10_per_μm_eV": 6.28, "direct_absorption_at_589_nm_per_μm": 0, "efficiency_of_an_ideal_solar_cell_0.5_μm_thick_by_direct_absorption_percent": 0.0}, "structure": {"cell": {"a": 9.695, "b": 3.285, "c": 11.549}, "sites": [["Ca", "4c", 0.2454, 0.25, 0.1489], ["Lu", "4c", 0.0771, 0.25, 0.8895], ["Lu", "4c", 0.0783, 0.25, 0.3875], ["O", "4c", 0.0783, 0.25, 0.58], ["O", "4c", 0.2868, 0.25, 0.8186], ["O", "4c", 0.3686, 0.25, 0.5216], ["O", "4c", 0.4906, 0.25, 0.2857]], "relaxed_in": "r²SCAN", "starting_structure": "a measured one from the Crystallography Open Database"}, "ground_state": {"method": "r²SCAN", "program": "dft", "energy_above_hull_meV_per_atom": 32, "magnetic_order": "none"}, "notes_on_the_results": {"notes": ["Every transition is moved up by 1.31 eV, which makes the least direct gap 5.35 eV, as in HSE06. That is also its band gap.", "The transition across r²SCAN's least direct gap, at Γ, is forbidden or nearly so: its Kane energy 2|p|²/m is under 0.01 eV. The first transition at that point whose mean Kane energy is 1 eV or more lies 0.67 eV higher.", "Direct absorption that is under 1 per μm, but can still matter in a thick piece, begins at the least direct gap of 5.35 eV.", "Some polarisation reaches 1 per μm at 5.79 eV, and at 6.05 eV all of them do, a spread of 0.25 eV. By axis, it is first reached at 5.97 eV along a, 6.05 eV along b and 5.79 eV along c.", "Up to 12 eV, the mean ε₂, smoothed, has a peak of 5.1 at 9.8 eV.", "The onsets share the error of HSE06's gap. In our tests on crystals other than halides to which it gave 4 to 6 eV, HSE06 missed 14 measured band gaps by 0.4 eV on average, nearly always too narrow, and 28 edges of absorption by as much, either way."]}, "run_times": {"this_property": ["HSE06 single point (28 atoms, 12 k-points): 1.7 min on 16 vCPUs (AMD EPYC).", "r²SCAN single point with independent-particle optics, 2 runs (28 atoms, 60 k-points): 1.8 min (1 k-point for the optics, 108 empty bands) and 26 min (141 empty bands) on 4 vCPUs (Intel Xeon).", "Together these used 2.3 vCPU-hours."]}}